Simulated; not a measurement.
{"formula": "Ca2YbRuO6", "space_group": "P2_1/c", "property": "effective masses", "method": {"name": "r²SCAN without spin–orbit coupling or phonons, as the bare bands' conductivity masses, averaged over each edge's carriers at 300 K", "program": "The DFT code and BoltzTraP2 26.3.1"}, "notes": ["A carrier's mass is the harmonic mean over directions.", "The distance to the next band is the least at one k-point, among the states within 0.1 eV of the edge.", "Spin–orbit coupling on its heavy atoms can change the masses markedly.", "The moments are held in their order, which a real crystal may have lost at 300 K. Another order, even of nearly the same energy, can halve or double a heavy mass.", "Coordinates of k are in the reciprocal axes of the conventional cell.", "The remaining notes are on the crystal's structure and ground state.", "r²SCAN binds trivalent Yb too weakly, by about 0.6 eV for each Yb atom beyond its usual error, and divalent YbCl₂ by 0.4, in our tests against measurement. It also puts Yb's filled 4f levels too high, which narrows the gap of a compound of divalent Yb or closes it.", "Beside the open 4f shell of trivalent Ce, Eu or Yb, the gap in r²SCAN usually opens at the 4f levels, and was 4 to 8 times too narrow in our tests on five oxides.", "With spin–orbit coupling a gap in r²SCAN is usually too narrow, so it needn't be nearer the real one than the gap without.", "The magnetic orders were compared without spin–orbit coupling, which is strong on Ru, and can change which is lowest.", "r²SCAN can choose the wrong magnetic order, or give one to a crystal that really has none."], "caution": "Some of these results are doubtful; see the notes after them.", "structure": {"cell": {"a": 5.507, "b": 5.728, "c": 9.623, "beta": 124.75}, "sites": [["Ca", "4e", 0.264, 0.0568, 0.7486], ["Yb", "2a", 0, 0, 0], ["Ru", "2d", 0.5, 0, 0.5], ["O", "4e", 0.1602, 0.0397, 0.2658], ["O", "4e", 0.2653, 0.6872, 0.052], ["O", "4e", 0.3762, 0.2165, 0.0582]], "relaxed_in": "r²SCAN", "starting_structure": "a calculated one from the Open Quantum Materials Database"}, "values": {"electron_mass_mₑ": 15, "electron_masses_by_direction_mₑ": {"normal to the ab plane": 6.8, "along b": 34, "along a": 34}, "electron_density_of_states_mass_mₑ": 15, "effective_density_of_conduction_states_at_300_K_per_cm3": 1.4e+21, "conduction_bottom_at": "zone-boundary point k = (0, 0, 0.5)", "distance_to_the_next_conduction_band_of_its_spin_eV": 0.28, "hole_mass_mₑ": 4.0, "hole_masses_by_direction_mₑ": {"along b": 2.7, "at 2° from a": 3.7, "at 2° from the normal to the ab plane": 8.4}, "hole_density_of_states_mass_mₑ": 3.9, "effective_density_of_valence_states_at_300_K_per_cm3": 1.9e+20, "valence_top_at": "zone-boundary point k = (0, 0.5, 0.5)", "distance_to_the_next_valence_band_of_its_spin_eV": 0.1}, "ground_state": {"method": "r²SCAN", "program": "dft", "energy_above_hull_meV_per_atom": 0, "magnetic_order": "antiferromagnetic"}, "notes_on_the_results": {"notes": ["HSE06 puts the conduction bottom at Γ, so the electrons' masses may differ from these.", "HSE06 puts the valence top at zone-boundary point k = (0.5, 0.5, 0), so the holes' masses may differ from these.", "The gap of these bands, 0.68 eV, is well under HSE06's, 2.46, so their edges may be other states than the real ones, or have other shapes."], "on_the_method": {"known_error": "We have no test on magnets or on bands as narrow as its electrons' and holes', whose masses depend strongly on the functional, and whose real carriers often hop as small polarons."}}, "run_times": {"this_property": ["r²SCAN single point with band energies, 4 runs (20 atoms, 150 k-points, spin-polarised): from 3.5 min (bands at 106 k-points) to 4.5 min (bands at 320 k-points) on 16 vCPUs (AMD EPYC), summing to 15 min.", "BoltzTraP2, band interpolation and Boltzmann transport (20 atoms, 14 bands, 365 irreducible k-points): 6 s on 4 vCPUs (AMD EPYC).", "Together these used 4.0 vCPU-hours."]}}